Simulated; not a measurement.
{"formula": "AgMg2AlSe4", "space_group": "I-42m", "property": "point defect", "of": {"defect": "Se vacancy"}, "method": {"name": "HSE06 supercell at one k-point, with the atoms held where r²SCAN+rVV10 left them after a search in PBEsol, and corrected for its size", "program": "VASP 6.6.1, with our DFT code for the band gap and the permittivities, and pydefect 0.10.1 for the correction", "known_error": "Seven anion vacancies' levels were 0.5 eV from measured ones on average."}, "notes": ["Charges from +2 to −2 were calculated, in a supercell of 48 atoms whose images lie 11.0 Å apart. There, at one mean-value k-point, away from Γ, VASP relaxed 15 defect structures with PBEsol, and then, with r²SCAN+rVV10, the best at each charge that the defect held. A relaxation stops, often at its first step in the second functional, once it is predicted to gain under 4 meV more in the first or 8 meV in the second, and that gain is counted. One that runs out of steps may have up to 50 meV left. The size correction (after Kumagai and Oba) uses a static permittivity of 7.2 to 7.4 by axis.", "Only the nearest neighbours are listed, so longer bonds may be left out.", "The remaining notes are on the crystal's structure and ground state.", "r²SCAN+rVV10 puts Cu's and Ag's filled d levels too high, so such a compound's gap is typically 0.6 to 1.1 eV too narrow, and can close."], "caution": "Some of these results are doubtful; see the notes after them.", "structure": {"cell": {"a": 5.972, "c": 11.287}, "sites": [["Ag", "2a", 0, 0, 0], ["Mg", "4d", 0, 0.5, 0.25], ["Al", "2b", 0, 0, 0.5], ["Se", "8i", 0.2305, 0.2305, 0.3775]], "relaxed_in": "r²SCAN+rVV10", "starting_structure": "a calculated one from the Alexandria database"}, "values": {"host_band_gap_eV": 2.91, "stable_charges": [2, 0, -1], "transition_levels": [{"charges": "+2/0", "above_valence_band_eV": 1.16, "below_conduction_band_eV": 1.75}, {"charges": "0/-1", "above_valence_band_eV": 2.86, "below_conduction_band_eV": 0.05}]}, "ground_state": {"method": "r²SCAN+rVV10", "program": "our DFT code", "energy_above_hull_meV_per_atom": 10, "magnetic_order": "none"}, "notes_on_the_results": {"notes": ["VASP then ran HSE06 on five of the defect's structures and on the perfect cell, with the atoms held. Those are the states that were stable in r²SCAN or might become so, and the hybrid hasn't tested any other charge. The valence-band top is the perfect cell's highest level, moved by r²SCAN's step from its k-point to the true top, and the gap of 2.9 eV is HSE06's by our DFT code.", "As the Fermi level rises through the gap, the defect's charge goes from +2 to 0, then −1. (+2/0) lies 1.16 eV above the valence-band top and 1.75 eV below the conduction-band bottom. It takes more than one electron at once (negative U), and there the charge +1 lies 0.48 eV higher. (0/−1) lies 2.86 eV above the valence-band top and 0.05 eV below the conduction-band bottom.", "Counting from the valence-band top, the study from r²SCAN+rVV10's energies, in the same gap, has (+2/0) at 0.97 eV; (0/−1) at 2.79 eV.", "At a charge of +2, its nearest Al (at first 2.39 Å away) moves about 0.7 Å outwards, its 2 nearest Mg (at first 2.56 Å away) move about 0.8 Å outwards, and its nearest Ag (at first 2.66 Å away) moves about 0.6 Å outwards. At a charge of 0, one Ag atom nearby moves 1.5 Å towards the site, and then has 1 Al at 2.63 Å, 2 Mg at 2.99 Å and 2 Se at 3.01 Å. At a charge of −1, with one unpaired electron and 47% of the atoms' spin on one Al and one Ag, one Ag atom nearby moves 1.6 Å towards the site, and then has 1 Al at 2.57 Å, 2 Mg at 2.81 Å and 2 Se at 3.09 Å.", "The level (0/−1) lies so near the conduction-band bottom that the charge −1 may not be stable. HSE06 often makes so wide a gap too narrow, by a few tenths of an eV or, in the widest, by over 2 eV, so levels may lie further from one edge or both than is given, and one just inside the true gap may be missed."]}, "run_times": {"this_property": ["Our DFT code, r²SCAN single point, 2 runs (8 atoms): 6 s (75 k-points) and 15 s (200 k-points) on 4 vCPUs (Intel Xeon).", "Our DFT code, r²SCAN single point with band energies, 3 runs (8 atoms): from 6 s (75 k-points, bands at 10 k-points) to 13 s (75 k-points, bands at 50 k-points) on 4 vCPUs (Intel Xeon), summing to 28 s.", "Our DFT code, HSE06 single point with band energies (8 atoms, 75 k-points, bands at 1 k-point): 47 s on 16 vCPUs (AMD EPYC).", "Our DFT code, r²SCAN DFPT Γ-point phonons, permittivity and Born charges with their ground state (8 atoms, 75 k-points, further k-points of its own for the field's response): 67 s on 4 vCPUs (Intel Xeon 6975P-C).", "pydefect, finite-size charge corrections, 26 runs: 2 to 3 s each on 4 vCPUs, summing to 62 s.", "Its runs, timed or not, include those on the perfect crystal, and the semilocal search for the defect's structures."]}}